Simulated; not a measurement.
{"formula": "C12H16FeN6O2S2", "space_group": "P-1", "property": "effective masses", "method": {"name": "r²SCAN+rVV10 without spin–orbit coupling or phonons, as the bare bands' conductivity masses, averaged over each edge's carriers at 300 K", "program": "The DFT code and BoltzTraP2 26.3.1"}, "notes": ["A carrier's mass is the harmonic mean over directions.", "The distance to the next band is the least at one k-point, among the states within 0.1 eV of the edge.", "A density-of-states mass gives the effective density of states at 300 K, and can lie under the conductivity mass where a band isn't parabolic.", "Values are capped at 50 mₑ. A heavier mass is only rough, and the interpolation's noise can make it far too light.", "Coordinates of k are in the reciprocal axes of the conventional cell."], "caution": "Some of these results are doubtful; see the notes after them.", "values": {"electron_mass_mₑ": 2.3, "electron_masses_by_direction_mₑ": {"at 15° from [110]": 1.0, "at 22° from a": 3.3, "normal to the ab plane": "over 50"}, "electron_density_of_states_mass_mₑ": 4.5, "effective_density_of_conduction_states_at_300_K_per_cm3": 2.4e+20, "conduction_bottom_at": "zone-boundary point k = (0.5, 0.5, −0.5)", "distance_to_the_next_conduction_band_eV": 0.59, "hole_mass_mₑ": "over 50", "hole_masses_by_direction_mₑ": {"at 8° from c": 30, "at 29° from the normal to the bc plane": "over 50", "at 11° from the normal to the ac plane": "over 50"}, "hole_density_of_states_mass_mₑ": 19, "effective_density_of_valence_states_at_300_K_per_cm3": 2.1e+21, "valence_top_at": "Γ", "distance_to_the_next_valence_band_eV": 0.12}, "structure": {"cell": {"a": 6.74, "b": 7.611, "c": 9.047, "alpha": 108.07, "beta": 113.39, "gamma": 98.07}, "sites": [["Fe", "1a", 0, 0, 0], ["C", "2i", 0.0987, 0.294, 0.8804], ["C", "2i", 0.1258, 0.8177, 0.7097], ["C", "2i", 0.1893, 0.4789, 0.8988], ["C", "2i", 0.303, 0.3918, 0.1784], ["C", "2i", 0.4007, 0.5755, 0.1957], ["C", "2i", 0.4272, 0.2712, 0.6299], ["O", "2i", 0.2873, 0.9782, 0.1655], ["N", "2i", 0.0584, 0.8771, 0.8107], ["N", "2i", 0.1504, 0.2512, 0.0222], ["N", "2i", 0.3374, 0.6201, 0.0548], ["H", "2i", -0.0206, 0.1804, 0.7535], ["H", "2i", 0.1396, 0.5134, 0.7841], ["H", "2i", 0.2977, 0.1843, 0.6436], ["H", "2i", 0.3247, 0.8611, 0.1113], ["H", "2i", 0.3442, 0.358, 0.2927], ["H", "2i", 0.3452, 0.3348, 0.5382], ["H", "2i", 0.4307, 0.0844, 0.2343], ["H", "2i", 0.5059, 0.1722, 0.5736], ["S", "2i", 0.218, 0.7336, 0.5691]], "relaxed_in": "r²SCAN+rVV10", "starting_structure": "a measured one from the Crystallography Open Database"}, "ground_state": {"method": "r²SCAN+rVV10", "program": "dft", "energy_above_hull_meV_per_atom": 209, "magnetic_order": "none", "kind_of_order_is_decided_in_this_method": false}, "notes_on_the_results": {"notes": ["Electrons, whose edge lies at the zone-boundary point k = (0.5, 0.5, −0.5): 1.00 mₑ at 15° from [110], 3.28 at 22° from a and 160 normal to the ab plane, with a harmonic mean of 2.29. Their density-of-states mass, with all bands and valleys, is 4.54 mₑ. At the edge's own wavevector, the next band lies 0.75 eV higher. Among the states within 0.1 eV of the edge, that vertical distance falls to about 0.59 eV.", "Holes, whose edge lies at Γ: 30.3 mₑ at 8° from c, 180 at 29° from the normal to the bc plane and 350 at 11° from the normal to the ac plane, with a harmonic mean of 73. Their density-of-states mass, with all bands and valleys, is 19.2 mₑ. At the edge's own wavevector, the next band lies 0.23 eV lower. Among the states within 0.1 eV of the edge, that vertical distance falls to about 0.12 eV.", "HSE06 puts the conduction bottom at zone-boundary point k = (0.5, −0.5, 0), so the electrons' masses may differ from these.", "HSE06 puts the valence top at zone-boundary point k = (0, 0, 0.5), so the holes' masses may differ from these.", "The gap of these bands, 1.17 eV, is well under HSE06's with spin–orbit coupling, 2.44, so their edges may be other states than the real ones, or have other shapes.", "The remaining notes are on the crystal's structure and ground state.", "Its volume ends 12% smaller and its cell's b ends 6% shorter than in the measured structure from which it began. The calculation leaves out thermal and zero-point expansion.", "An atom of Fe has a shortest bond of 1.90 Å, against 2.11 in the starting structure. So it may have ended in a lower spin state than the real crystal's, and then the structure, moments and gap aren't the real one's.", "With one of its ions in another spin state, the crystal lies about as low, and the real one may be in that state.", "In our tests on crystals of molecules, so narrow a gap in r²SCAN+rVV10 was typically 40 to 50% narrower than HSE06's."], "on_the_method": {"known_error": "We have no test on crystals of molecules or on bands as narrow as its holes', whose masses depend strongly on the functional, and whose real carriers often hop as small polarons."}}, "run_times": {"this_property": ["r²SCAN+rVV10 single point with band energies, 6 runs (39 atoms, 36 k-points): from 6 s (bands at 1 k-point) to 26 s (bands at 320 k-points) on 16 vCPUs (AMD EPYC), summing to 1.9 min.", "BoltzTraP2, band interpolation and Boltzmann transport (39 atoms, 5 bands, 607 irreducible k-points): 7 s on 4 vCPUs (AMD EPYC).", "Together these used 31 vCPU-minutes."]}}